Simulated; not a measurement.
{"material": "amorphous Ti₃₀Al₂₉Hf₂₅Sr₁₆ oxide", "family": "amorphous high-κ oxides", "design": {"base": "Al", "second": "Hf", "second_percent": 25, "third": "Ti", "third_percent": 30, "fourth": "Sr", "fourth_percent": 16, "nitrogen": 0}, "nominal_atomic_percent": {"Al": 10.76, "Hf": 9.28, "O": 62.89, "Sr": 5.94, "Ti": 11.13}, "method": "One cell of this glass, which learned potentials quenched from the melt and DFT then relaxed. One cell's values scatter about the glass's. Springs kept the hot anions from pairing. So fast a quench leaves more disorder than a real glass has, and the composition may really crystallise or unmix. VASP then calculated the cells in r²SCAN+rVV10 at one k-point, without spin. A cell counts as relaxed if no force is over 0.15 eV/Å. A learned potential proposes how the ions follow a strain or a field, and directions in which it slides are pinned. That can leave one cell's modulus a fifth too high. The moduli are Voigt's averages, an upper bound. Neighbours are counted within 1.32 times the cation's usual distance to its three nearest anions, and their means are over the cations. The mean bond length averages each kind of bond's median. The formation energy is from the elements' crystals and molecules, whose runs had their own cutoff and k-meshes, with no correction. The electrons' responses are plain r²SCAN's. The spectrum is of independent electrons on a finer mesh, with the empty bands raised by HSE06's shift. Tauc's line is fitted where α is 30,000 to 200,000 per cm, and no gap is given where it ends well below the cells' lowest transitions. The index is at 633 nm, from ε∞ in a finite field, with that spectrum's dispersion.", "check_against_measurements": {"summary": "Against measurements on dense films and bulk glasses of oxides and oxynitrides, this method's mean error, and its root-mean-square error in a change, were: density 1% low and 5% (45 cases); Young's modulus 18% low and 21% (29 cases); index 1% high and 3% (34 cases); dielectric constant κ 3% low and 37% (76 cases); Tauc gap 13% low and 23% (31 cases, and 1 with no value). Over amorphous materials of all sorts, they were 1% high and 2% for 50 bond lengths, and 1% high and 13% for 53 coordination numbers. No formation energy or thermal conductivity was compared.", "properties": {"density": {"bar": "met", "least_change_taken_as_resolved": "12%"}, "Young's modulus": {"bar": "missed, with an error in a change of 21% (23% among films), against a bar of 11% and 64% for predicting no change", "least_change_taken_as_resolved": "26%"}, "refractive index": {"bar": "missed, with an error in a change of 4.1% among films, against a bar of 3.5% and 19% for predicting no change", "least_change_taken_as_resolved": "7%"}, "dielectric constant κ": {"bar": "missed, with an error in a change of 37% (45% among films), against a bar of 15% and 90% for predicting no change", "least_change_taken_as_resolved": "57%"}, "Tauc gap": {"bar": "missed, with an error in a change of 23%, against a bar of 9% and 39% for predicting no change", "least_change_taken_as_resolved": "26%"}, "mean bond length": {"bar": "missed, with an error in a change of 2.7% among films, against a bar of 2% and 22% for predicting no change", "least_change_taken_as_resolved": "4%"}, "mean coordination number": {"bar": "missed, with an error in a change of 13% (15% among films), against a bar of 10% and 69% for predicting no change", "least_change_taken_as_resolved": "17%"}}}, "atoms_in_the_cell": {"Al": 10, "Hf": 10, "O": 63, "Sr": 6, "Ti": 11}, "density_g_per_cm3": 5.148, "mean_coordination": 5.432, "mean_bond_length_angstrom": 2.072, "formation_energy_ev_per_atom": -3.427, "static_dielectric_constant": 14.871, "refractive_index": 1.934, "tauc_gap_ev": 4.681, "electronic_dielectric_constant": 3.619, "hse06_gap_between_levels_at_gamma_ev": 4.521, "failures": ["It gave no elastic constants. They came out unstable, which this method's noise can cause."], "structure_from_the_learned_potential": {"cubic_cell_side_angstrom": 10.992, "positions_angstrom": {"Al": [[0.177, 2.589, 1.515], [5.81, 1.091, 3.115], [0.769, 0.822, 4.11], [6.231, 0.135, 0.046], [0.746, 2.273, 9.52], [8.064, 10.217, 9.139], [1.611, 8.446, 6.846], [0.695, 4.213, 5.086], [8.938, 9.899, 0.71], [0.74, 8.556, 4.05]], "Hf": [[4.174, 2.228, 9.25], [10.007, 0.989, 6.909], [3.358, 10.442, 3.055], [4.527, 8.023, 0.618], [6.026, 4.248, 3.936], [9.023, 2.427, 4.08], [8.777, 10.186, 3.949], [3.026, 2.632, 3.376], [7.13, 6.115, 1.085], [8.599, 7.096, 9.212]], "O": [[4.822, 2.762, 4.506], [2.505, 9.94, 7.196], [4.399, 4.145, 10.427], [1.346, 10.107, 3.401], [9.705, 3.191, 2.301], [6.422, 10.922, 8.995], [10.84, 1.877, 10.957], [5.497, 9.524, 10.73], [0.861, 7.937, 10.708], [1.774, 7.141, 8.002], [10.978, 2.616, 4.909], [10.04, 8.653, 4.487], [2.824, 9.617, 1.149], [7.175, 5.968, 8.458], [5.555, 1.814, 10.872], [4.485, 5.962, 8.095], [10.656, 3.589, 8.911], [4.039, 1.184, 2.366], [2.284, 4.272, 4.337], [10.645, 5.416, 4.315], [1.141, 4.585, 6.735], [5.093, 10.693, 4.141], [8.507, 6.933, 5.858], [6.951, 4.228, 0.093], [7.482, 0.958, 3.985], [8.017, 0.238, 0.002], [1.872, 7.908, 5.189], [5.088, 5.625, 4.954], [1.67, 5.311, 9.75], [7.068, 9.058, 4.532], [3.073, 6.395, 0.617], [8.648, 8.91, 10.271], [10.034, 0.679, 3.568], [2.365, 2.81, 9.986], [3.435, 1.891, 7.299], [10.631, 10.03, 1.093], [6.287, 7.829, 1.743], [3.774, 0.284, 9.348], [5.73, 6.606, 10.648], [8.679, 2.155, 6.115], [0.957, 7.676, 2.521], [8.099, 8.73, 7.895], [0.511, 0.166, 5.784], [4.316, 8.593, 2.831], [5.52, 3.446, 8.281], [8.82, 6.238, 10.99], [5.162, 9.371, 7.3], [3.631, 8.288, 9.71], [7.962, 4.268, 4.527], [9.133, 0.499, 8.58], [6.36, 2.669, 2.415], [10.869, 8.75, 7.114], [5.724, 5.143, 2.206], [8.198, 9.441, 2.226], [8.851, 10.425, 6.053], [1.292, 1.795, 2.633], [0.834, 1.31, 8.018], [10.106, 6.313, 8.278], [3.669, 3.763, 1.784], [8.422, 6.321, 2.767], [6.078, 10.81, 1.848], [2.568, 1.014, 4.708], [1.137, 4.085, 1.174]], "Sr": [[8.576, 2.494, 10.155], [6.066, 7.307, 6.568], [10.588, 5.86, 1.581], [3.176, 6.43, 3.467], [6.345, 0.288, 6.295], [3.71, 4.233, 6.534]], "Ti": [[2.671, 4.487, 0.264], [5.535, 3.431, 0.921], [6.202, 9.255, 2.953], [1.088, 9.024, 1.19], [5.607, 5.175, 9.136], [2.197, 7.151, 9.747], [0.442, 5.119, 8.31], [8.917, 5.906, 4.431], [9.303, 8.612, 6.416], [2.155, 0.631, 6.764], [4.676, 9.799, 8.941]]}}, "structure_relaxed_by_dft": {"cubic_cell_side_angstrom": 10.99, "positions_angstrom": {"Al": [[0.179, 2.58, 1.506], [5.794, 1.088, 3.116], [0.764, 0.839, 4.119], [6.215, 0.137, 0.041], [0.749, 2.282, 9.516], [8.052, 10.204, 9.142], [1.601, 8.471, 6.849], [0.7, 4.201, 5.075], [8.934, 9.919, 0.72], [0.74, 8.577, 4.038]], "Hf": [[4.181, 2.223, 9.267], [10.008, 0.949, 6.912], [3.346, 10.434, 3.019], [4.522, 8.007, 0.614], [6.023, 4.229, 3.933], [9.023, 2.412, 4.07], [8.757, 10.181, 3.963], [3.013, 2.632, 3.369], [7.138, 6.117, 1.082], [8.618, 7.099, 9.219]], "O": [[4.821, 2.742, 4.503], [2.509, 9.953, 7.206], [4.408, 4.15, 10.431], [1.355, 10.127, 3.419], [9.709, 3.195, 2.296], [6.411, 10.931, 9.007], [10.832, 1.873, 10.946], [5.489, 9.517, 10.727], [0.856, 7.927, 10.677], [1.771, 7.137, 7.977], [0.004, 2.605, 4.87], [10.044, 8.669, 4.496], [2.818, 9.616, 1.133], [7.192, 5.975, 8.463], [5.546, 1.814, 10.884], [4.505, 5.966, 8.073], [10.665, 3.614, 8.93], [4.036, 1.19, 2.367], [2.289, 4.282, 4.325], [10.63, 5.4, 4.321], [1.145, 4.56, 6.729], [5.078, 10.676, 4.13], [8.507, 6.931, 5.852], [6.96, 4.234, 0.091], [7.468, 0.945, 3.988], [8.001, 0.248, 0.014], [1.857, 7.926, 5.194], [5.089, 5.617, 4.946], [1.704, 5.304, 9.721], [7.052, 9.04, 4.531], [3.069, 6.388, 0.627], [8.635, 8.911, 10.29], [10.029, 0.662, 3.58], [2.371, 2.806, 9.992], [3.448, 1.889, 7.315], [10.628, 10.03, 1.099], [6.28, 7.822, 1.736], [3.767, 0.28, 9.374], [5.728, 6.597, 10.644], [8.71, 2.144, 6.105], [0.957, 7.688, 2.512], [8.101, 8.725, 7.906], [0.52, 0.158, 5.784], [4.299, 8.578, 2.813], [5.524, 3.449, 8.296], [8.844, 6.244, 0.009], [5.172, 9.369, 7.301], [3.627, 8.283, 9.704], [7.95, 4.236, 4.537], [9.122, 0.485, 8.585], [6.368, 2.66, 2.422], [10.872, 8.811, 7.141], [5.746, 5.132, 2.201], [8.186, 9.454, 2.228], [8.825, 10.403, 6.058], [1.296, 1.779, 2.62], [0.825, 1.333, 8.008], [10.117, 6.329, 8.251], [3.684, 3.767, 1.787], [8.405, 6.303, 2.781], [6.05, 10.803, 1.843], [2.556, 1.055, 4.727], [1.14, 4.076, 1.168]], "Sr": [[8.563, 2.495, 10.141], [6.075, 7.314, 6.545], [10.587, 5.839, 1.621], [3.18, 6.433, 3.478], [6.307, 0.306, 6.286], [3.721, 4.227, 6.537]], "Ti": [[2.682, 4.491, 0.266], [5.538, 3.447, 0.932], [6.19, 9.25, 2.946], [1.08, 9.01, 1.156], [5.627, 5.184, 9.131], [2.2, 7.145, 9.718], [0.454, 5.126, 8.296], [8.897, 5.87, 4.445], [9.314, 8.601, 6.425], [2.16, 0.647, 6.754], [4.672, 9.796, 8.946]]}}, "run_times": ["melt and quench on the learned potential PET-MAD-S 1.6 (with VASP's single points, to correct its pressure), 6 runs (97 to 102 atoms): 5,466 to 10,086 s each on 4 vCPUs (AMD EPYC).", "r²SCAN+rVV10 relaxation in VASP, 6 runs (97 to 102 atoms): 583 to 1,266 s each on 16 vCPUs (AMD EPYC, Intel Xeon).", "r²SCAN response to a field in VASP, 4 runs (97 to 102 atoms): 1,884 to 3,093 s each on 16 vCPUs (AMD EPYC).", "r²SCAN+rVV10 force constants in VASP, 4 runs (97 to 102 atoms): 582 to 1,030 s each on 16 vCPUs (AMD EPYC, Intel Xeon).", "r²SCAN+rVV10 elastic constants in VASP, 5 runs (97 to 102 atoms): 873 to 1,370 s each on 16 vCPUs (AMD EPYC, Intel Xeon).", "HSE06 levels in VASP, 4 runs (97 to 102 atoms): 188 to 259 s each on 16 vCPUs (AMD EPYC, Intel Xeon).", "r²SCAN optical spectrum in VASP, 4 runs (97 to 102 atoms): 621 to 990 s each on 16 vCPUs (AMD EPYC, Intel Xeon).", "r²SCAN+rVV10 elastic constants in VASP, with no result: 1,603 s on 16 vCPUs (AMD EPYC)."]}